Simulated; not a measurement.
{"property": "core-level binding energies and their shifts (XPS)", "surface": "Si(100)-(2×1), with one H on each dimer atom", "species": "C4F6 (hexafluorobutadiene), after a reaction on the surface. It is split into C4F5 (bonded to the surface's Si) and F (bonded to the surface's Si). Within the adsorbate 1 C–F bond opened. Within the slab 1 Si–Si bond opened.", "structure_from": "r²SCAN+rVV10 in our DFT code relaxed it, after a search with a learned potential. That search was for the whole adsorbate and met this product on the way, so other products may lie lower, and the barrier to it wasn't calculated. In that functional it lies at -2.51 eV from the clean slab and the free adsorbate.", "series": ["Core levels of the products of the adsorption of the fluorocarbons on Si(100)-(2×1), with one H on each dimer atom, changing the carbon frame", "Core levels of the products of the adsorption of C4F6 on H-ended (100) faces, changing the semiconductor", "Core levels of the products of the adsorption of C4F6 on H-ended Si, changing the face", "Core levels of the products of the adsorption of C4F6 on the metals, nitrides and oxides that meet in selective deposition, changing the surface", "Core levels of the products of the adsorption of C4F6 on Si(100), changing how the surface is ended"], "slab": "The slab was cut from the bulk crystal, with 7 atomic layers and an H-capped back. The lowest 2 layers and their H are held. Here its cell has 56 Si, 24 H, 6 F and 4 C in all, on 1.18 nm², which makes 0.85 of the added species per nm². This is the flat monohydride, whereas a wafer that was last cleaned in HF is rougher and richer in H.", "definition": "A binding energy is the energy that takes one electron out of that atom's core shell, with the other electrons relaxed and the nuclei held, as in the main line of an X-ray photoelectron spectrum (XPS). It counts from the clean face's vacuum level, with the substrate's own lines held where they are on the clean face, as spectra are aligned in practice. A measured spectrum counts from the sample's Fermi level, and so lies several eV lower, so it's the distances between the lines here, the substrate's included, that compare with one. A shift is this line less the other, so that a positive one is a higher binding energy. Its initial-state part is the change in the depth of the shell's Kohn–Sham level without a hole, and its final-state part is the rest, which is negative where the hole is better screened. Satellites, multiplets and vibrations are left out.", "method": "Plane-wave PAW DFT in VASP 6.6.1, in r²SCAN, HSE06 and PBEsol, all on that one structure, with a cutoff of 450 eV, real-space projectors, Gaussian smearing of 0.05 eV, a shifted 2×2 mesh, and the Coulomb kernel cut off across the vacuum. The PAW files are Si_GW, H, F and C. Each energy is the difference of two self-consistent total energies, with and without the hole (ΔSCF). The hole is spherical and has no spin, and the rest of the core is frozen. The runs have no spin. The electron leaves the slab. Our own classical correction turns the thin slab, with a hole in every cell, into a thick solid with one hole. It treats the hole as a charge in a layered dielectric (after Komsa and Pasquarello, Phys. Rev. Lett. 110, 095505, 2013), whose permittivity is the slab's own answer to a field in r²SCAN. With a hole the bands' fillings are held, with few or no empty bands, so VASP's warnings of too few bands and of their order are expected. The energy is minimised until a step gains under 3 meV, or for at most 16 steps (twice, if those still gain over 30), in PBEsol from the ground state's orbitals, and then in each other functional from the last one's. That aims at the state which grows out of the ground state, though where the hole pulls an empty level down, electrons can drift into it. HSE06 took one point of that mesh, plus r²SCAN's change from there to the whole mesh. Charges are Bader's, from critic2, and count the hole's own. They're only a rough guide to a shift, since a hole makes its atom's basin swell, and the border between two atoms of one element moves easily. So a species' gain of Bader electrons overstates what the hole draws from the slab, most of all where its atom is bonded to the surface. A bond here is a distance within about 0.4 Å of the sum of two covalent radii.", "scale": "The calculation gives only differences, so each functional is made to match one measured line of each element, which no shift depends on: F 1s at 694.31 eV in HF gas (as given by Beach, 1985); C 1s at 290.84 eV in CH4 gas (as given by Wang and Chong, 2025); Si 2p3/2 at 107.1 eV in SiH4 gas (our estimate from the 107.3 eV that Ozaki et al., 2016 give for Si 2p, which we take for the doublet's centre).", "known_errors": "Our lab check was on bare and ended faces of Si, Ge, diamond and SiC, small organic molecules on Si and Ge, and bare III–V faces. r²SCAN missed 31 measured shifts between two lines of one element in one sample by 0.12 eV on average, or 25% of their mean size (HSE06 by 0.12 eV and PBEsol by 0.14 eV), and by 0.6 at most, and had the right sign in 24 of the 25 of 0.2 eV or more. It missed 6 distances between lines of unlike elements by 0.17 eV on average, or 0.06% (HSE06 by 0.16 eV and PBEsol by 0.24 eV), and by 0.3 at most. In a change of those from one species or surface to another it missed by 0.23 eV, or 25% of the changes' mean size. That met our own marks. It had no case like this one, with such a species on this sort of substrate, so these values' errors may be larger. On the molecules by which we chose the PAW files, r²SCAN's shifts differed on average from those of all-electron PySCF, whose whole core relaxes, by 0.03 eV for F (3%; 8 molecules; 0.01 eV in the final-state part alone), 0.05 eV for C (1%; 10 molecules; 0.03 eV in the final-state part alone) and 0.18 eV for Si (7%; 6 molecules; 0.11 eV in the final-state part alone). In tests on a few insulators and semiconductors, a line moved by 0.03 eV on average and 0.16 at most with the holes twice as far apart, at the same coverage (21 holes, in PBEsol); by 0.03 eV on average and 0.10 at most with a thicker slab (9 holes, in PBEsol); by 0.01 eV on average and 0.08 at most with a finer k-mesh (15 holes, in PBEsol); by 0.03 eV on average and 0.13 at most with a cutoff of 600 eV and exact projectors (9 holes, in r²SCAN). No shift of a surface species from a free molecule was checked against measurements, and such a one also has the error of the face's vacuum level. The lines are for this coverage, and include the field of the species in the other cells. In three PBEsol tests outside metals, a quarter of the coverage moved a line by 0.14 to 0.37 eV, or 14 to 27% of the species' change to the vacuum level. A line also depends on its structure: bonds 0.02 Å shorter moved one molecule's Hf 4f by 0.22 eV.", "substrate": {"about": "Its own lines are of a hole on one atom near the clean slab's middle, which is only 4 Å under its outermost atoms, moved by their initial-state shifts to the mean of that element's atoms there.", "binding_energy_eV": {"Si 2p3/2": {"r²SCAN": 103.85, "HSE06": 103.91, "PBEsol": 103.99}}, "standard_deviation_of_those_atoms'_levels_in_r²SCAN_eV": {"Si": 0.17}, "electronic_permittivity_in_the_slab's_middle_in_r²SCAN": 11.2, "change_of_the_vacuum_level_from_the_clean_face's_in_r²SCAN_eV": 0.26}, "lines": [{"line": "F 1s", "atom": "F1", "which_is": "F, bonded to Si of the surface", "atoms_like_it_with_itself": 1, "bond_lengths_ang": {"surface Si": [1.61]}, "height_over_the_clean_face's_outermost_heavy_atom_ang": 1.4, "binding_energy_eV": {"r²SCAN": 690.5, "HSE06": 690.39, "PBEsol": 690.41}, "shifts": [{"from": "free C4F6's F bonded to C (the mean of 4 such atoms, at 694.78 eV in r²SCAN)", "eV": {"r²SCAN": -4.28, "HSE06": -4.44, "PBEsol": -4.35}, "initial-state_part_in_r²SCAN_eV": -2.19, "final-state_part_in_r²SCAN_eV": -2.09}], "in_r²SCAN": {"bader_charge_without_and_with_the_hole_e": [-0.86, -0.06], "species'_gain_of_bader_electrons_with_the_hole": 0.18, "correction_for_the_hole's_images_already_included_eV": 2.6}}, {"line": "C 1s", "atom": "C2", "which_is": "C in C4F5, bonded to 2 C, and to Si of the surface", "atoms_like_it_with_itself": 1, "bond_lengths_ang": {"C": [1.33, 1.45], "surface Si": [1.88]}, "height_over_the_clean_face's_outermost_heavy_atom_ang": 1.9, "binding_energy_eV": {"r²SCAN": 289.48, "HSE06": 289.56, "PBEsol": 289.51}, "shifts": [{"from": "free C4F6's C bonded to 2 C and F", "eV": {"r²SCAN": -4.69, "HSE06": -4.77, "PBEsol": -4.58}, "initial-state_part_in_r²SCAN_eV": -2.51, "final-state_part_in_r²SCAN_eV": -2.18}], "in_r²SCAN": {"bader_charge_without_and_with_the_hole_e": [-0.24, -1.36], "species'_gain_of_bader_electrons_with_the_hole": 0.27, "correction_for_the_hole's_images_already_included_eV": 2.85}}, {"line": "F 1s", "atom": "F3", "which_is": "F in C4F5, bonded to C", "atoms_like_it_with_itself": 1, "bond_lengths_ang": {"C": [1.36]}, "height_over_the_clean_face's_outermost_heavy_atom_ang": 2.3, "binding_energy_eV": {"r²SCAN": 691.79, "HSE06": 691.78, "PBEsol": 691.74}, "shifts": [{"from": "free C4F6's F bonded to C (the mean of 2 such atoms, at 693.71 eV in r²SCAN)", "eV": {"r²SCAN": -1.93, "HSE06": -1.99, "PBEsol": -1.96}, "initial-state_part_in_r²SCAN_eV": -0.38, "final-state_part_in_r²SCAN_eV": -1.55}], "in_r²SCAN": {"bader_charge_without_and_with_the_hole_e": [-0.66, 0.05], "species'_gain_of_bader_electrons_with_the_hole": 0.13, "correction_for_the_hole's_images_already_included_eV": 2.95}}, {"line": "F 1s", "atom": "F4", "which_is": "F in C4F5, bonded to C", "atoms_like_it_with_itself": 4, "bond_lengths_ang": {"C": [1.31]}, "height_over_the_clean_face's_outermost_heavy_atom_ang": 3.7, "binding_energy_eV": {"r²SCAN": 692.89, "HSE06": 692.87, "PBEsol": 692.84}, "shifts": [{"from": "free C4F6's F bonded to C (the mean of 4 such atoms, at 694.78 eV in r²SCAN)", "eV": {"r²SCAN": -1.89, "HSE06": -1.96, "PBEsol": -1.92}, "initial-state_part_in_r²SCAN_eV": -0.58, "final-state_part_in_r²SCAN_eV": -1.31}], "in_r²SCAN": {"bader_charge_without_and_with_the_hole_e": [-0.66, 0.07], "species'_gain_of_bader_electrons_with_the_hole": 0.15, "range_of_the_like_atoms'_initial-state_shifts_from_this_one_eV": [-0.02, 0.22], "correction_for_the_hole's_images_already_included_eV": 3.13}}, {"line": "C 1s", "atom": "C5", "which_is": "C in C4F5, bonded to 2 C and F", "atoms_like_it_with_itself": 1, "bond_lengths_ang": {"C": [1.33, 1.45], "F": [1.36]}, "height_over_the_clean_face's_outermost_heavy_atom_ang": 2.6, "binding_energy_eV": {"r²SCAN": 292.08, "HSE06": 292.21, "PBEsol": 292.01}, "shifts": [{"from": "free C4F6's C bonded to 2 C and F", "eV": {"r²SCAN": -2.08, "HSE06": -2.12, "PBEsol": -2.08}, "initial-state_part_in_r²SCAN_eV": -0.47, "final-state_part_in_r²SCAN_eV": -1.61}], "in_r²SCAN": {"bader_charge_without_and_with_the_hole_e": [0.78, -0.54], "species'_gain_of_bader_electrons_with_the_hole": 0.18, "correction_for_the_hole's_images_already_included_eV": 3.0}}, {"line": "C 1s", "atom": "C6", "which_is": "C in C4F5, bonded to 2 F and C", "atoms_like_it_with_itself": 1, "bond_lengths_ang": {"F": [1.31, 1.31], "C": [1.33]}, "height_over_the_clean_face's_outermost_heavy_atom_ang": 3.4, "doubt": "Its energy was slow to settle, probably as electrons drifted into a level that the hole pulls down. So every functional's value may include some or all of that transfer, and a measured line may be split, or lie higher. ", "binding_energy_eV": {"r²SCAN": 293.77, "HSE06": 293.9, "PBEsol": 293.65}, "shifts": [{"from": "free C4F6's C bonded to 2 F and C", "eV": {"r²SCAN": -2.32, "HSE06": -2.37, "PBEsol": -2.31}, "initial-state_part_in_r²SCAN_eV": -0.73, "final-state_part_in_r²SCAN_eV": -1.59}], "in_r²SCAN": {"bader_charge_without_and_with_the_hole_e": [1.04, 0.26], "species'_gain_of_bader_electrons_with_the_hole": 0.19, "correction_for_the_hole's_images_already_included_eV": 3.0}}, {"line": "C 1s", "atom": "C7", "which_is": "C in C4F5, bonded to 2 F and C", "atoms_like_it_with_itself": 1, "bond_lengths_ang": {"F": [1.31, 1.31], "C": [1.33]}, "height_over_the_clean_face's_outermost_heavy_atom_ang": 2.6, "doubt": "Its energy was slow to settle, probably as electrons drifted into a level that the hole pulls down. So every functional's value may include some or all of that transfer, and a measured line may be split, or lie higher. ", "binding_energy_eV": {"r²SCAN": 293.72, "HSE06": 293.87, "PBEsol": 293.58}, "shifts": [{"from": "free C4F6's C bonded to 2 F and C", "eV": {"r²SCAN": -2.37, "HSE06": -2.39, "PBEsol": -2.39}, "initial-state_part_in_r²SCAN_eV": -0.24, "final-state_part_in_r²SCAN_eV": -2.13}], "in_r²SCAN": {"bader_charge_without_and_with_the_hole_e": [0.98, 0.26], "species'_gain_of_bader_electrons_with_the_hole": 0.31, "correction_for_the_hole's_images_already_included_eV": 2.85}}, {"line": "Si 2p3/2", "atom": "Si8", "which_is": "surface Si bonded to H and 2 Si, and to F of the species", "atoms_like_it_with_itself": 1, "bond_lengths_ang": {"H": [1.49], "Si": [2.34, 2.35], "species F": [1.61]}, "height_over_the_clean_face's_outermost_heavy_atom_ang": 0.1, "binding_energy_eV": {"r²SCAN": 105.31, "HSE06": 105.36, "PBEsol": 105.26}, "shifts": [{"from": "the substrate's own line", "eV": {"r²SCAN": 1.46, "HSE06": 1.45, "PBEsol": 1.27}, "initial-state_part_in_r²SCAN_eV": 0.76, "final-state_part_in_r²SCAN_eV": 0.7}], "in_r²SCAN": {"bader_charge_without_and_with_the_hole_e": [1.43, 0.45], "correction_for_the_hole's_images_already_included_eV": 2.41}}, {"line": "Si 2p3/2", "atom": "Si9", "which_is": "surface Si bonded to H and 2 Si, and to C of the species", "atoms_like_it_with_itself": 1, "bond_lengths_ang": {"H": [1.49], "Si": [2.36, 2.36], "species C": [1.88]}, "height_over_the_clean_face's_outermost_heavy_atom_ang": 0.1, "binding_energy_eV": {"r²SCAN": 104.49, "HSE06": 104.56, "PBEsol": 104.52}, "shifts": [{"from": "the substrate's own line", "eV": {"r²SCAN": 0.65, "HSE06": 0.65, "PBEsol": 0.53}, "initial-state_part_in_r²SCAN_eV": 0.21, "final-state_part_in_r²SCAN_eV": 0.44}], "in_r²SCAN": {"bader_charge_without_and_with_the_hole_e": [1.21, 0.12], "correction_for_the_hole's_images_already_included_eV": 2.49}}], "agreement_of_the_functionals": {"shifts_whose_sign_they_agree_on": 9, "shifts_whose_sign_they_disagree_on": 0, "their_mean_span": "0.10 eV, or 4% of the shifts' mean size"}, "clean_face's_top_atoms'_binding_energies_in_r²SCAN_eV": ["Si bonded to H and 3 Si, 0.0 Å deep: 104.12", "Si bonded to 4 Si, 1.2 Å deep: 103.87"], "structure": {"about": "In Å, with z along the outward normal. The atoms with lines are numbered, and the rest of the species and the slab's nearest atoms follow.", "cell_ang": [[10.872, 0.0, 0.0], [0.0, 10.872, 0.0], [0.0, 0.0, 23.0]], "atoms": ["F1 0.00 0.00 0.00", "C2 2.09 -2.16 0.53", "F3 2.19 -4.51 0.89", "F4 -0.26 -2.41 2.31", "C5 1.57 -3.34 1.19", "C6 0.50 -3.43 1.99", "C7 2.21 -1.03 1.22", "Si8 -0.60 0.72 -1.31", "Si9 2.54 -2.37 -1.28", "F 0.08 -4.55 2.53", "F 2.59 0.13 0.72", "F 1.94 -0.88 2.50", "H -1.58 1.72 -0.80", "H 3.60 -3.42 -1.24", "Si -1.77 -0.84 -2.62", "Si 0.99 1.91 -2.57", "Si 0.89 -3.47 -2.57", "Si 3.63 -0.71 -2.55", "H 5.00 0.77 0.00", "H -0.63 -4.81 0.00", "Si 4.55 1.12 -1.38", "H 2.47 3.19 0.04", "H 5.16 -5.01 0.01", "Si 2.82 2.80 -1.36", "H -3.03 -2.28 0.02"]}, "run_times": ["the ground state of a slab in VASP, in PBEsol and then r²SCAN, with its answer to a field (90 atoms): 475 s on 16 vCPUs (AMD EPYC).", "the ground state of a slab in VASP, in PBEsol and then r²SCAN and then HSE06 (90 atoms): 388 s on 16 vCPUs (Intel Xeon).", "a core hole of a slab in VASP, in PBEsol and then r²SCAN, 9 runs (90 atoms): 205 to 618 s each on 16 vCPUs (AMD EPYC, Intel Xeon).", "a core hole of a slab in VASP, in PBEsol and then r²SCAN and then HSE06, 9 runs (90 atoms): 286 to 481 s each on 16 vCPUs (AMD EPYC, Intel Xeon)."]}